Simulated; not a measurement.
{"formula": "NaMnO2", "space_group": "Pmmn", "property": "phonon spectrum", "method": {"name": "harmonic phonons by finite displacements in r²SCAN+U", "program": "The DFT code for the forces and phonopy 4.13 for the interpolation, with our own scripts for the force constants and sums", "known_error": "In our tests of r²SCAN on magnetic insulators, mostly with a U, the highest optical frequency at Γ, without any longitudinal shift, was typically 1% from the measured one and at worst 35% (17 crystals), and the entropy, which lacks the spins' part, up to 22% too low (4)."}, "notes": ["The force constants are from frozen waves at 10 distinct wavevectors, on a superlattice that is at least 11 Å across.", "Its magnetic state has less symmetry than its space group, as has any distortion that comes with it, which can split modes, and where it makes two kinds of one named point, the softer is listed.", "The LO–TO splitting is from Born charges and ε∞ found by perturbation theory with PBEsol+U, on the crystal as relaxed in PBEsol+U, with a U of 3.9 eV on Mn, so the longitudinal modes and the highest frequency are less sure than the rest.", "The optical frequencies at Γ are without the shift of the longitudinal modes.", "The sums over the modes are given whether or not the crystal survives to each temperature, and leave out anharmonicity, thermal expansion and the spins' part.", "An instability between the calculated wavevectors could be missed, as could a weak one to a uniform strain.", "The Debye temperature is that of a Debye spectrum with the same mean frequency, and can lie far from the usual one, which rests on the sound waves.", "The dispersion's lines are in the reciprocal axes of the conventional cell, and run from Γ up to the wave that doubles the primitive cell. A point with * is interpolated, which is least sure for the lowest branches, and can make a real mode imaginary. At ζ = 0 the longitudinal modes have their shift for that direction. The moments make some equivalent directions unlike. Each line is only one of those, and its indices don't say which.", "Wavevectors q are in the reciprocal axes of the conventional cell.", "The remaining notes are on the crystal's structure and ground state.", "In our tests on oxides, the gap in r²SCAN with a U missed measured ones by 0.5 eV on average, and was about as often too wide as too narrow.", "r²SCAN+U can choose the wrong magnetic order, or give one to a crystal that really has none."], "values": {"has_imaginary_modes": false, "highest_frequency_cm-1": 696, "optical_frequencies_at_gamma_cm-1": [125, 141, 151, 171, 186, 191, 205, 248, 279, 284, 287, 316, 406, 423, 431, 481, 505, 567, 576, 621, 631], "highest_longitudinal_frequency_at_gamma_cm-1": 696, "frequencies_at_zone_boundary_cm-1": {"q = (0, 0, 1/2)": [84, 88, 109, 127, 143, 143, 173, 176, 193, 203, 258, 267, 268, 284, 336, 400, 430, 431, 482, 500, 571, 595, 650, 688], "q = (0, 1/2, 0)": [107, 107, 120, 120, 138, 138, 188, 188, 212, 212, 264, 264, 303, 303, 425, 425, 432, 432, 493, 493, 594, 594, 603, 603], "q = (0, 1/2, 1/2)": [120, 120, 132, 132, 168, 168, 169, 169, 223, 223, 261, 261, 302, 302, 389, 389, 431, 431, 491, 491, 593, 593, 630, 630], "q = (1/2, 0, 0)": [137, 137, 183, 183, 228, 228, 249, 249, 271, 271, 293, 293, 301, 301, 374, 374, 441, 441, 514, 514, 557, 557, 609, 609], "q = (1/2, 0, 1/2)": [138, 138, 182, 182, 231, 231, 255, 255, 271, 271, 292, 292, 301, 301, 370, 370, 449, 449, 526, 526, 554, 554, 597, 597], "q = (1/2, 1/2, 1/2)": [158, 173, 194, 194, 236, 237, 252, 256, 273, 274, 288, 289, 299, 301, 375, 375, 455, 455, 521, 522, 555, 555, 592, 594], "q = (1/2, 1/2, 0)": [161, 177, 196, 197, 234, 234, 252, 258, 276, 276, 278, 280, 294, 298, 381, 382, 441, 441, 517, 518, 567, 568, 595, 596]}, "dispersion_cm-1": {"(ζ, 0, 0)": {"ζ = 0": [0, 0, 0, 125, 141, 151, 171, 188, 191, 205, 248, 279, 284, 287, 316, 406, 423, 431, 505, 567, 576, 621, 631, 696], "ζ = 1/8*": [50, 66, 132, 144, 146, 177, 189, 202, 205, 212, 243, 280, 281, 282, 314, 398, 438, 445, 528, 556, 564, 606, 614, 693], "ζ = 1/4*": [100, 135, 141, 177, 198, 202, 219, 223, 227, 248, 265, 285, 286, 300, 309, 372, 470, 476, 525, 525, 558, 579, 587, 679], "ζ = 3/8*": [129, 140, 172, 206, 208, 225, 230, 233, 239, 279, 280, 290, 303, 331, 338, 360, 470, 471, 503, 503, 557, 559, 592, 648], "ζ = 1/2": [137, 137, 183, 183, 228, 228, 249, 249, 271, 271, 293, 293, 301, 301, 374, 374, 441, 441, 514, 514, 557, 557, 609, 609]}, "(0, ζ, 0)": {"ζ = 0": [0, 0, 0, 141, 151, 171, 186, 191, 204, 248, 260, 279, 284, 287, 406, 422, 431, 443, 481, 505, 567, 576, 621, 631], "ζ = 1/8*": [31, 33, 48, 139, 150, 167, 186, 191, 201, 246, 260, 276, 287, 290, 408, 423, 430, 442, 482, 504, 569, 578, 619, 629], "ζ = 1/4*": [60, 64, 90, 134, 146, 157, 186, 190, 198, 241, 262, 271, 294, 297, 413, 424, 430, 441, 484, 501, 574, 584, 614, 622], "ζ = 3/8*": [86, 94, 121, 123, 142, 143, 187, 189, 199, 229, 263, 267, 300, 302, 421, 425, 429, 437, 488, 497, 583, 592, 606, 614], "ζ = 1/2": [107, 107, 120, 120, 138, 138, 188, 188, 212, 212, 264, 264, 303, 303, 425, 425, 432, 432, 493, 493, 594, 594, 603, 603]}, "(0, 0, ζ)": {"ζ = 0": [0, 0, 0, 125, 141, 151, 171, 186, 191, 205, 248, 279, 287, 316, 325, 406, 423, 431, 481, 505, 567, 603, 631, 683], "ζ = 1/8*": [25, 27, 47, 125, 141, 151, 177, 182, 190, 203, 249, 278, 283, 320, 321, 406, 424, 431, 481, 504, 567, 601, 634, 684], "ζ = 1/4*": [49, 54, 91, 124, 136, 152, 173, 187, 191, 198, 253, 273, 274, 310, 327, 404, 426, 431, 481, 503, 569, 597, 642, 686], "ζ = 3/8*": [71, 77, 118, 127, 129, 149, 169, 181, 194, 202, 256, 265, 270, 295, 334, 401, 428, 431, 482, 501, 570, 595, 648, 688], "ζ = 1/2": [84, 88, 109, 127, 143, 143, 173, 176, 193, 203, 258, 267, 268, 284, 336, 400, 430, 431, 482, 500, 571, 595, 650, 688]}}, "density_of_states": {"bin_width_cm-1": 40, "percent_of_modes": [0, 1, 3, 8, 12, 11, 13, 11, 4, 3, 2, 5, 6, 7, 7, 5, 1, 0]}, "mean_frequency_cm-1": 337, "mean_frequency_by_element_cm-1": {"Na": 229, "Mn": 274, "O": 423}, "debye_temperature_of_the_mean_frequency_K": 647, "widest_gap_cm-1": 0, "zero_point_energy_meV_per_atom": 62.7, "vibrational_free_energy_meV_per_atom": {"50 K": 63, "100 K": 62, "200 K": 54, "298 K": 38, "600 K": -47, "1000 K": -216}, "vibrational_entropy_J_per_K_mol_atoms": {"50 K": 0.6, "100 K": 3.7, "200 K": 11.8, "298 K": 18.9, "600 K": 34.2, "1000 K": 46.4}, "isochoric_heat_capacity_J_per_K_mol_atoms": {"50 K": 1.9, "100 K": 7.6, "200 K": 15.8, "298 K": 19.7, "600 K": 23.4, "1000 K": 24.4}, "isochoric_specific_heat_at_298_K_J_per_g_K": 0.717, "mean_on_site_force_constant_N_per_m": {"Na": 75, "Mn": 322, "O": 190}, "rms_displacement_along_one_axis_at_298_K_Å": {"Na": 0.091, "Mn": 0.068, "O": 0.078}, "rms_displacement_along_one_axis_at_0_K_Å": {"Na": 0.059, "Mn": 0.039, "O": 0.055}, "rms_displacement_by_axis_at_298_K_Å": {"Na": {"a": 0.09, "b": 0.098, "c": 0.084}, "Mn": {"a": 0.054, "b": 0.085, "c": 0.061}, "O": {"a": 0.066, "b": 0.096, "c": 0.068}}}, "structure": {"origin_choice": 2, "cell": {"a": 2.865, "b": 4.772, "c": 6.306}, "sites": [["Na", "2a", 0.25, 0.25, 0.122], ["Mn", "2a", 0.25, 0.25, 0.6238], ["O", "2b", 0.25, 0.75, 0.1727], ["O", "2b", 0.25, 0.75, 0.5839]], "relaxed_in": "r²SCAN+U (U = 1.7 eV on Mn)", "starting_structure": "a measured one from the Crystallography Open Database"}, "ground_state": {"method": "r²SCAN+U", "program": "dft", "energy_above_hull_meV_per_atom": 0, "magnetic_order": "antiferromagnetic"}, "notes_on_the_results": {"notes": ["The zone's boundary is listed only where a wave doubles the cell. The softest mode there has 55% of its kinetic energy on Mn and 40% on O, and moves the atoms mostly along b. O moves furthest.", "The spectrum has no gap wider than 6 cm⁻¹.", "The forces are those of its calculated antiferromagnetic order at 0 K."]}, "run_times": {"this_property": ["r²SCAN+U single point, 85 runs (spin-polarised): from 13 s (16 atoms, 160 k-points) to 76 s (32 atoms, 80 k-points) on 16 vCPUs (AMD EPYC), summing to 50 min.", "PBEsol+U single point, 5 runs (16 atoms, spin-polarised): from 4 s (32 k-points, light settings) to 21 s (216 k-points) on 4 vCPUs, summing to 51 s.", "PBEsol+U search for the lowest filling of the orbitals, 2 runs (16 atoms, 20 k-points, spin-polarised, light settings): 3 s each on 4 vCPUs (Intel Xeon 6975P-C).", "PBEsol+U relaxation (16 atoms, 60 k-points, spin-polarised, 6 steps): 22 s on 4 vCPUs (Intel Xeon Platinum 8488C).", "PBEsol+U single point with band energies, 3 runs (16 atoms, 216 k-points, spin-polarised): from 19 s (bands at 15 k-points) to 57 s (bands at 130 k-points) on 4 vCPUs, summing to 1.8 min.", "PBEsol+U DFPT permittivity and Born charges with their ground state (16 atoms, 5×5×5 k-mesh, 6×6×6 k-mesh for the field's response in a reduced basis, spin-polarised): 1.9 min on one H100 GPU.", "phonopy, phonon spectrum and thermal properties from given force constants (8 atoms): 2 s on 4 vCPUs (Intel Xeon).", "phonopy, phonon density of states from given force constants (8 atoms): 2 s on 4 vCPUs (Intel Xeon).", "phonopy, phonon dispersion from given force constants (8 atoms): 1 s on 4 vCPUs (Intel Xeon).", "Together these used 13 vCPU-hours and 1.9 min of an H100."]}}